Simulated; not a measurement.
{"formula": "Li2CaTa2O7", "space_group": "I4/mmm", "property": "refractive index and optical absorption", "method": {"name": "r²SCAN by independent particles, moved to HSE06's gap, without excitons, local fields, phonons or spin–orbit coupling", "program": "dft", "known_error": "In our tests on 54 crystals with direct gaps over 1.2 eV, it missed the refractive index measured below the gap by 3% on average, while Abbe numbers were about a quarter too high, and absorption near the edge was often only half the measured."}, "notes": ["The onsets share the error of HSE06's gap. In our tests on 25 oxides of early transition metals to which it gave 2 to 4 eV, HSE06 missed the measured gap, mostly an edge of absorption, by 0.4 eV on average, and was usually too wide.", "The remaining notes are on the crystal's structure and ground state.", "A real form can lie above another if it is made at high pressure or temperature. DFT can also misrank two forms, as r²SCAN puts rutile above anatase, and hcp Co above bcc.", "The gap in r²SCAN is typically 20 to 30% too narrow, by our tests."], "caution": "Some of these results are doubtful; see the notes after them.", "values": {"refractive_index_at_long_wavelengths": 1.99, "electronic_permittivity": 3.97, "refractive_index_at_589_nm": 2.04, "refractive_index_at_589_nm_by_polarisation": {"across c": 2.03, "along c": 2.06}, "birefringence_at_long_wavelengths": 0.032, "birefringence_at_589_nm": 0.03, "abbe_number": 32, "onset_of_direct_absorption_at_1_per_μm_eV": 4.9, "onset_above_band_gap_eV": 1.24, "onset_of_direct_absorption_at_10_per_μm_eV": 5.1, "direct_absorption_at_589_nm_per_μm": 0, "efficiency_of_an_ideal_solar_cell_0.5_μm_thick_by_direct_absorption_percent": 0.0}, "structure": {"cell": {"a": 3.922, "c": 18.187}, "sites": [["Li", "4d", 0, 0.5, 0.25], ["Ca", "2a", 0, 0, 0], ["Ta", "4e", 0, 0, 0.387], ["O", "2b", 0, 0, 0.5], ["O", "4e", 0, 0, 0.2835], ["O", "8g", 0, 0.5, 0.1006]], "relaxed_in": "r²SCAN", "starting_structure": "a calculated one from the Materials Project"}, "ground_state": {"method": "r²SCAN", "program": "dft", "energy_above_hull_meV_per_atom": 31, "magnetic_order": "none"}, "notes_on_the_results": {"notes": ["Every transition is moved up by 1.03 eV, which makes the least direct gap 4.20 eV, as in HSE06. The band gap in HSE06 is 3.66 eV, and without phonons nothing is absorbed between the two.", "The transition across r²SCAN's least direct gap, at Γ, is forbidden or nearly so: its Kane energy 2|p|²/m is under 0.01 eV. The first transition at that point whose mean Kane energy is 1 eV or more lies 0.70 eV higher.", "Direct absorption that is under 1 per μm, but can still matter in a thick piece, begins at the least direct gap of 4.20 eV.", "Some polarisation reaches 1 per μm at 4.89 eV, and at 5.70 eV all of them do, a spread of 0.81 eV. By axis, it is first reached at 4.89 eV across c and 5.70 eV along c.", "Up to 11 eV, the mean ε₂, smoothed by 0.1 eV, has peaks of 6.0 at 7.8 eV and 4.3 at 8.6 eV.", "Spin–orbit coupling, which is left out, narrows the least direct gap by 0.08 eV, and may move the onsets by as much.", "The remaining notes are on the crystal's structure and ground state.", "The crystal lies 31 meV per atom above another structure of this formula, one from the Materials Project in space group Pnma."]}, "run_times": {"this_property": ["HSE06 single point with band energies (12 atoms, 64 k-points, bands at 2 k-points): 12 s on 16 vCPUs (AMD EPYC).", "r²SCAN single point with independent-particle optics (12 atoms, 147 k-points, 90 bands, k·p interpolation between the k-points): 41 s on 4 vCPUs (AMD EPYC).", "r²SCAN single point with independent-particle optics (12 atoms, 147 k-points, 1 k-point for the optics, 34 empty bands): 10 s on 4 vCPUs (AMD EPYC).", "Together these used 6.6 vCPU-minutes."]}}